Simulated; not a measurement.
{"material": "amorphous Si₀.₉Al₀.₁O₁.₁₉N₀.₅₁ on GaN", "family": "amorphous insulators on GaN and silicon carbide", "design": {"channel": "GaN", "host": "Si", "guest": "Al", "share": 0.1, "nitrogen": 0.3}, "what": "one periodic stack of amorphous Si₀.₉Al₀.₁O₁.₁₉N₀.₅₁ and GaN(0001), with two interfaces", "formula": "Al5Ga120H18N147O62Si43", "method": "Quenched from the melt with the learned potential PET-MAD, and partly relaxed in r²SCAN with the channel's inner planes held. The barriers use this stack's line-up, HSE06 edges for the channel, and dielectric-dependent PBE0 edges for the vibrating glass. The channel is two mirrored halves, whose backs are capped with hydrogen and face each other across a gap.", "check_against_measurements": {"summary": "Barriers for holes were compared with 18 photoemission values from three groups, mostly of simple oxides on GaN. A change of insulator within one group's values was 0.63 eV off, against 1.03 eV for predicting no change, but among the metal oxides alone it was hardly better than predicting no change. Barriers for electrons failed the same check (1.6 eV off, no better than no change), and oxynitrides, the interface's own dipole and the other properties are unchecked.", "properties": {"barrier for holes": {"bar": "missed, with an error in a change of 0.63 eV, where 0.5 was allowed and predicting no change gives 1.03", "least_change_taken_as_resolved": "0.65 eV"}}, "failed": {"barrier for electrons": "an error in a change of 1.63 eV, against a bar of 0.50 and 1.60 for predicting no change"}}, "known_limit": "Against 12 measured cases on GaN and SiC, ten of this method's conduction edges were within about 0.8 eV, as often high as low. MgO's was about 3 eV too low, and that of an oxide of Al and Ti 1.5 eV too high. So a change in the barrier for electrons between insulators was no better than predicting none.", "caveats": ["By our own rule, a cell is partly crystallised if its cations' strongest Bragg peak is over half a perfect crystal's. Glassy ones have 0.15 to 0.4 of it, and some lie between.", "The hybrid's gaps of these glasses can miss those of real films by about 2 eV either way. Silica's is 9.9 eV against a measured 8.9 (Afanas'ev and Stesmans, 2000), and MgO's barriers on GaN are 2.3 eV for holes and 0.1 for electrons, against a measured 1.2 and 2.8 (Supardan and colleagues, 2019)."], "against_photoemission": "This very pair wasn't compared. In the check's SiO₂ on GaN, the barrier for holes is within 0.1 eV of the median of 2 series of measurements (whose values span 1.2 eV). Nitrogen moves the valence edge, and this design may miss by another amount.", "quench_ps": 13.8, "partly_crystallised": false, "strongest_bragg_peak_of_the_cations": 0.261, "barriers_ev": {"electrons": 3.3, "holes": 0.661}, "r2scan_gap_at_one_k_point_ev": 0.373, "largest_force_left_ev_angstrom": 0.149, "structure_from_learned_potential": {"lattice_angstrom": [[9.567, 5.524, 0.0], [-9.567, 5.524, 0.0], [0.0, 0.0, 48.377]], "sites_fractional": [["Ga", 0.0063, 0.5093, 0.577], ["Ga", 0.1724, 0.8385, 0.5792], ["Ga", 0.0095, 0.0112, 0.5816], ["Ga", 0.1749, 0.3415, 0.5802], ["Ga", 0.3331, 0.6688, 0.5793], ["Ga", 0.3436, 0.1715, 0.5777], ["Ga", 0.5017, 0.502, 0.5794], ["Ga", 0.671, 0.8445, 0.5819], ["Ga", 0.5039, 0.0012, 0.5785], ["Ga", 0.6748, 0.3386, 0.5792], ["Ga", 0.8388, 0.678, 0.5843], ["Ga", 0.842, 0.1698, 0.5777], ["N", 0.1716, 0.6741, 0.5651], ["N", 0.3401, 0.0022, 0.5648], ["N", 0.1761, 0.1759, 0.5671], ["N", 0.3361, 0.5039, 0.566], ["N", 0.5016, 0.8338, 0.567], ["N", 0.5101, 0.3396, 0.566], ["N", 0.6702, 0.6747, 0.5694], ["N", 0.8404, 0.0029, 0.5667], ["N", 0.6721, 0.167, 0.5667], ["N", 0.8376, 0.5121, 0.567], ["N", 0.0044, 0.8416, 0.5685], ["N", 0.0077, 0.3374, 0.5655], ["Ga", 0.1678, 0.6681, 0.5255], ["Ga", 0.3339, 0.9996, 0.5254], ["Ga", 0.1674, 0.1677, 0.5265], ["Ga", 0.3332, 0.5001, 0.526], ["Ga", 0.5002, 0.833, 0.5264], ["Ga", 0.5015, 0.3342, 0.5259], ["Ga", 0.668, 0.6682, 0.5276], ["Ga", 0.8342, 0.9996, 0.5264], ["Ga", 0.667, 0.1665, 0.526], ["Ga", 0.8336, 0.5026, 0.5266], ["Ga", 0.9999, 0.834, 0.5273], ["Ga", 0.0016, 0.3338, 0.5256], ["N", 0.0, 0.5, 0.5131], ["N", 0.1667, 0.8333, 0.5131], ["N", 0.0, 0.0, 0.5131], ["N", 0.1667, 0.3333, 0.5131], ["N", 0.3333, 0.6667, 0.5131], ["N", 0.3333, 0.1667, 0.5131], ["N", 0.5, 0.5, 0.5131], ["N", 0.6667, 0.8333, 0.5131], ["N", 0.5, 0.0, 0.5131], ["N", 0.6667, 0.3333, 0.5131], ["N", 0.8333, 0.6667, 0.5131], ["N", 0.8333, 0.1667, 0.5131], ["Ga", 0.0, 0.5, 0.4726], ["Ga", 0.1667, 0.8333, 0.4726], ["Ga", 0.0, 0.0, 0.4726], ["Ga", 0.1667, 0.3333, 0.4726], ["Ga", 0.3333, 0.6667, 0.4726], ["Ga", 0.3333, 0.1667, 0.4726], ["Ga", 0.5, 0.5, 0.4726], ["Ga", 0.6667, 0.8333, 0.4726], ["Ga", 0.5, 0.0, 0.4726], ["Ga", 0.6667, 0.3333, 0.4726], ["Ga", 0.8333, 0.6667, 0.4726], ["Ga", 0.8333, 0.1667, 0.4726], ["N", 0.1667, 0.6667, 0.4594], ["N", 0.3333, 1.0, 0.4594], ["N", 0.1667, 0.1667, 0.4594], ["N", 0.3333, 0.5, 0.4594], ["N", 0.5, 0.8333, 0.4594], ["N", 0.5, 0.3333, 0.4594], ["N", 0.6667, 0.6667, 0.4594], ["N", 0.8333, 1.0, 0.4594], ["N", 0.6667, 0.1667, 0.4594], ["N", 0.8333, 0.5, 0.4594], ["N", 0.0, 0.8333, 0.4594], ["N", 1.0, 0.3333, 0.4594], ["Ga", 0.1667, 0.6667, 0.4189], ["Ga", 0.3333, 1.0, 0.4189], ["Ga", 0.1667, 0.1667, 0.4189], ["Ga", 0.3333, 0.5, 0.4189], ["Ga", 0.5, 0.8333, 0.4189], ["Ga", 0.5, 0.3333, 0.4189], ["Ga", 0.6667, 0.6667, 0.4189], ["Ga", 0.8333, 1.0, 0.4189], ["Ga", 0.6667, 0.1667, 0.4189], ["Ga", 0.8333, 0.5, 0.4189], ["Ga", 0.0, 0.8333, 0.4189], ["Ga", 1.0, 0.3333, 0.4189], ["N", 0.0, 0.5, 0.4057], ["N", 0.1667, 0.8333, 0.4057], ["N", 0.0, 0.0, 0.4057], ["N", 0.1667, 0.3333, 0.4057], ["N", 0.3333, 0.6667, 0.4057], ["N", 0.3333, 0.1667, 0.4057], ["N", 0.5, 0.5, 0.4057], ["N", 0.6667, 0.8333, 0.4057], ["N", 0.5, 0.0, 0.4057], ["N", 0.6667, 0.3333, 0.4057], ["N", 0.8333, 0.6667, 0.4057], ["N", 0.8333, 0.1667, 0.4057], ["Ga", 0.0, 0.5, 0.3652], ["Ga", 0.1667, 0.8333, 0.3652], ["Ga", 0.0, 0.0, 0.3652], ["Ga", 0.1667, 0.3333, 0.3652], ["Ga", 0.3333, 0.6667, 0.3652], ["Ga", 0.3333, 0.1667, 0.3652], ["Ga", 0.5, 0.5, 0.3652], ["Ga", 0.6667, 0.8333, 0.3652], ["Ga", 0.5, 0.0, 0.3652], ["Ga", 0.6667, 0.3333, 0.3652], ["Ga", 0.8333, 0.6667, 0.3652], ["Ga", 0.8333, 0.1667, 0.3652], ["N", 0.1667, 0.6667, 0.352], ["N", 0.3333, 1.0, 0.352], ["N", 0.1667, 0.1667, 0.352], ["N", 0.3333, 0.5, 0.352], ["N", 0.5, 0.8333, 0.352], ["N", 0.5, 0.3333, 0.352], ["N", 0.6667, 0.6667, 0.352], ["N", 0.8333, 1.0, 0.352], ["N", 0.6667, 0.1667, 0.352], ["N", 0.8333, 0.5, 0.352], ["N", 0.0, 0.8333, 0.352], ["N", 1.0, 0.3333, 0.352], ["H", 0.3333, 1.0, 0.3309], ["H", 0.1667, 0.1667, 0.3309], ["H", 0.3333, 0.5, 0.3309], ["H", 0.5, 0.8333, 0.3309], ["H", 0.6667, 0.6667, 0.3309], ["H", 0.6667, 0.1667, 0.3309], ["H", 0.8333, 0.5, 0.3309], ["H", 0.0, 0.8333, 0.3309], ["H", 1.0, 0.3333, 0.3309], ["Ga", 0.9859, 0.4941, 0.9992], ["Ga", 0.1574, 0.8263, 0.9996], ["Ga", 0.9997, 0.9903, 0.9993], ["Ga", 0.1596, 0.3352, 0.0065], ["Ga", 0.3295, 0.6746, 0.9982], ["Ga", 0.3261, 0.1695, 0.001], ["Ga", 0.5013, 0.5122, 0.0048], ["Ga", 0.6641, 0.8427, 0.9954], ["Ga", 0.4943, 0.0052, 0.9978], ["Ga", 0.668, 0.3404, 0.0014], ["Ga", 0.8327, 0.6831, 0.0042], ["Ga", 0.8205, 0.1484, 0.9981], ["N", 0.1578, 0.6604, 0.0131], ["N", 0.3255, 0.0001, 0.0119], ["N", 0.1634, 0.1715, 0.0143], ["N", 0.3291, 0.5041, 0.0124], ["N", 0.497, 0.8421, 0.0121], ["N", 0.4984, 0.3386, 0.0128], ["N", 0.6633, 0.6746, 0.015], ["N", 0.8366, 0.9945, 0.0134], ["N", 0.6642, 0.1702, 0.0119], ["N", 0.8281, 0.5082, 0.0135], ["N", 0.0073, 0.8366, 0.0166], ["N", 0.987, 0.3252, 0.0122], ["Ga", 0.1658, 0.6664, 0.0532], ["Ga", 0.3322, 0.9986, 0.0531], ["Ga", 0.1656, 0.1653, 0.0546], ["Ga", 0.3334, 0.5022, 0.0546], ["Ga", 0.5008, 0.8351, 0.0524], ["Ga", 0.5001, 0.3333, 0.0542], ["Ga", 0.6673, 0.6694, 0.0548], ["Ga", 0.8337, 0.9983, 0.0532], ["Ga", 0.6661, 0.1658, 0.0531], ["Ga", 0.8333, 0.5015, 0.054], ["Ga", 0.0024, 0.8348, 0.0553], ["Ga", 0.9959, 0.3317, 0.0539], ["N", 0.0, 0.5, 0.0669], ["N", 0.1667, 0.8333, 0.0669], ["N", 0.0, 0.0, 0.0669], ["N", 0.1667, 0.3333, 0.0669], ["N", 0.3333, 0.6667, 0.0669], ["N", 0.3333, 0.1667, 0.0669], ["N", 0.5, 0.5, 0.0669], ["N", 0.6667, 0.8333, 0.0669], ["N", 0.5, 0.0, 0.0669], ["N", 0.6667, 0.3333, 0.0669], ["N", 0.8333, 0.6667, 0.0669], ["N", 0.8333, 0.1667, 0.0669], ["Ga", 0.0, 0.5, 0.1074], ["Ga", 0.1667, 0.8333, 0.1074], ["Ga", 0.0, 0.0, 0.1074], ["Ga", 0.1667, 0.3333, 0.1074], ["Ga", 0.3333, 0.6667, 0.1074], ["Ga", 0.3333, 0.1667, 0.1074], ["Ga", 0.5, 0.5, 0.1074], ["Ga", 0.6667, 0.8333, 0.1074], ["Ga", 0.5, 0.0, 0.1074], ["Ga", 0.6667, 0.3333, 0.1074], ["Ga", 0.8333, 0.6667, 0.1074], ["Ga", 0.8333, 0.1667, 0.1074], ["N", 0.1667, 0.6667, 0.1206], ["N", 0.3333, 1.0, 0.1206], ["N", 0.1667, 0.1667, 0.1206], ["N", 0.3333, 0.5, 0.1206], ["N", 0.5, 0.8333, 0.1206], ["N", 0.5, 0.3333, 0.1206], ["N", 0.6667, 0.6667, 0.1206], ["N", 0.8333, 1.0, 0.1206], ["N", 0.6667, 0.1667, 0.1206], ["N", 0.8333, 0.5, 0.1206], ["N", 0.0, 0.8333, 0.1206], ["N", 1.0, 0.3333, 0.1206], ["Ga", 0.1667, 0.6667, 0.1611], ["Ga", 0.3333, 1.0, 0.1611], ["Ga", 0.1667, 0.1667, 0.1611], ["Ga", 0.3333, 0.5, 0.1611], ["Ga", 0.5, 0.8333, 0.1611], ["Ga", 0.5, 0.3333, 0.1611], ["Ga", 0.6667, 0.6667, 0.1611], ["Ga", 0.8333, 1.0, 0.1611], ["Ga", 0.6667, 0.1667, 0.1611], ["Ga", 0.8333, 0.5, 0.1611], ["Ga", 0.0, 0.8333, 0.1611], ["Ga", 1.0, 0.3333, 0.1611], ["N", 0.0, 0.5, 0.1743], ["N", 0.1667, 0.8333, 0.1743], ["N", 0.0, 0.0, 0.1743], ["N", 0.1667, 0.3333, 0.1743], ["N", 0.3333, 0.6667, 0.1743], ["N", 0.3333, 0.1667, 0.1743], ["N", 0.5, 0.5, 0.1743], ["N", 0.6667, 0.8333, 0.1743], ["N", 0.5, 0.0, 0.1743], ["N", 0.6667, 0.3333, 0.1743], ["N", 0.8333, 0.6667, 0.1743], ["N", 0.8333, 0.1667, 0.1743], ["Ga", 0.0, 0.5, 0.2147], ["Ga", 0.1667, 0.8333, 0.2147], ["Ga", 0.0, 0.0, 0.2147], ["Ga", 0.1667, 0.3333, 0.2147], ["Ga", 0.3333, 0.6667, 0.2147], ["Ga", 0.3333, 0.1667, 0.2147], ["Ga", 0.5, 0.5, 0.2147], ["Ga", 0.6667, 0.8333, 0.2147], ["Ga", 0.5, 0.0, 0.2147], ["Ga", 0.6667, 0.3333, 0.2147], ["Ga", 0.8333, 0.6667, 0.2147], ["Ga", 0.8333, 0.1667, 0.2147], ["N", 0.1667, 0.6667, 0.228], ["N", 0.3333, 1.0, 0.228], ["N", 0.1667, 0.1667, 0.228], ["N", 0.3333, 0.5, 0.228], ["N", 0.5, 0.8333, 0.228], ["N", 0.5, 0.3333, 0.228], ["N", 0.6667, 0.6667, 0.228], ["N", 0.8333, 1.0, 0.228], ["N", 0.6667, 0.1667, 0.228], ["N", 0.8333, 0.5, 0.228], ["N", 0.0, 0.8333, 0.228], ["N", 1.0, 0.3333, 0.228], ["H", 0.3333, 1.0, 0.2491], ["H", 0.1667, 0.1667, 0.2491], ["H", 0.3333, 0.5, 0.2491], ["H", 0.5, 0.8333, 0.2491], ["H", 0.6667, 0.6667, 0.2491], ["H", 0.6667, 0.1667, 0.2491], ["H", 0.8333, 0.5, 0.2491], ["H", 0.0, 0.8333, 0.2491], ["H", 1.0, 0.3333, 0.2491], ["Si", 0.1597, 0.8579, 0.8091], ["Si", 0.3433, 1.0, 0.7186], ["Al", 0.7209, 0.9984, 0.9316], ["O", 0.4327, 0.7165, 0.8223], ["Si", 0.7627, 0.0997, 0.7355], ["N", 0.9517, 0.8588, 0.675], ["N", 0.8948, 0.1228, 0.7544], ["O", 0.9029, 0.8849, 0.7674], ["O", 0.1794, 0.8926, 0.7109], ["O", 0.6671, 0.3474, 0.9603], ["N", 0.3018, 0.6749, 0.96], ["O", 0.4283, 0.9187, 0.7107], ["Si", 0.6543, 0.0471, 0.8507], ["Si", 0.3379, 0.0003, 0.6272], ["Si", 0.9794, 0.0397, 0.7504], ["Al", 0.1243, 0.6101, 0.9472], ["Si", 0.389, 0.6276, 0.8503], ["O", 0.9386, 0.7313, 0.7308], ["O", 0.6789, 0.6732, 0.6654], ["O", 0.5632, 0.7163, 0.9673], ["Si", 0.1887, 0.7142, 0.8899], ["N", 0.0003, 0.9996, 0.717], ["Si", 0.8811, 0.3903, 0.7254], ["N", 0.2446, 0.6207, 0.8674], ["Si", 0.3621, 0.1696, 0.8935], ["O", 0.8301, 0.6068, 0.9411], ["O", 0.1903, 0.1908, 0.8416], ["O", 0.3609, 0.2358, 0.962], ["Si", 0.5811, 0.3103, 0.8149], ["O", 0.8956, 0.6068, 0.6651], ["O", 0.8668, 0.8019, 0.9728], ["N", 0.4911, 0.9745, 0.841], ["O", 0.119, 0.025, 0.9684], ["O", 0.6809, 0.0973, 0.6588], ["Si", 0.8208, 0.4549, 0.9429], ["Si", 0.0239, 0.2113, 0.9134], ["O", 0.3054, 0.6404, 0.6167], ["O", 0.3646, 0.1436, 0.6136], ["N", 0.7423, 0.8743, 0.9107], ["O", 0.1242, 0.3399, 0.8926], ["N", 0.8816, 0.3563, 0.6611], ["O", 0.164, 0.1227, 0.6738], ["O", 0.2901, 0.8526, 0.906], ["Si", 0.949, 0.7656, 0.9493], ["O", 0.3866, 0.1496, 0.7037], ["O", 0.025, 0.072, 0.618], ["N", 0.0129, 0.4925, 0.615], ["O", 0.5248, 0.878, 0.9301], ["O", 0.2399, 0.7759, 0.8153], ["Si", 0.5089, 0.0617, 0.7721], ["O", 0.9854, 0.5177, 0.7061], ["N", 0.0592, 0.8691, 0.8349], ["O", 0.6856, 0.9659, 0.7139], ["O", 0.6795, 0.1366, 0.8802], ["Si", 0.8251, 0.1975, 0.6761], ["Si", 0.3434, 0.33, 0.8481], ["O", 0.395, 0.3064, 0.6592], ["N", 0.7976, 0.411, 0.9081], ["O", 0.3361, 0.0276, 0.6597], ["O", 0.6769, 0.9197, 0.6166], ["O", 0.7026, 0.9331, 0.8568], ["N", 0.5312, 0.6622, 0.8713], ["O", 0.4519, 0.3234, 0.8264], ["O", 0.8203, 0.5759, 0.8556], ["N", 0.8625, 0.1908, 0.919], ["Si", 0.806, 0.2672, 0.8957], ["O", 0.4821, 0.9837, 0.6204], ["N", 0.1757, 0.3602, 0.6297], ["O", 0.9893, 0.8649, 0.923], ["O", 0.4656, 0.0455, 0.9609], ["Si", 0.5368, 0.6791, 0.6728], ["Si", 0.2375, 0.0448, 0.7732], ["Si", 0.9054, 0.9107, 0.902], ["Si", 0.1973, 0.0479, 0.8394], ["O", 0.3987, 0.5397, 0.6621], ["O", 0.4666, 0.9119, 0.7857], ["Si", 0.1641, 0.5284, 0.6315], ["O", 0.2049, 0.8603, 0.6164], ["Si", 0.0002, 0.0347, 0.6824], ["N", 0.4806, 0.1513, 0.9125], ["N", 0.9569, 0.4669, 0.9611], ["N", 0.4014, 0.337, 0.882], ["N", 0.264, 0.0388, 0.8077], ["Si", 0.6885, 0.8111, 0.8767], ["O", 0.2909, 0.0632, 0.8669], ["O", 0.5446, 0.1782, 0.7955], ["O", 0.906, 0.4334, 0.81], ["N", 0.9289, 0.3934, 0.8679], ["O", 0.4595, 0.46, 0.6153], ["N", 0.366, 0.0466, 0.7536], ["O", 0.0061, 0.0764, 0.897], ["Si", 0.8648, 0.3529, 0.6265], ["O", 0.8901, 0.2149, 0.6173], ["O", 0.8435, 0.7194, 0.6216], ["Si", 0.0173, 0.8572, 0.7078], ["Si", 0.2014, 0.1487, 0.9464], ["N", 0.8433, 0.4151, 0.7554], ["Si", 0.0153, 0.1926, 0.6341], ["O", 0.3227, 0.462, 0.8427], ["Al", 0.4316, 0.972, 0.9248], ["O", 0.6354, 0.1043, 0.7515], ["O", 0.1192, 0.8587, 0.7747], ["Si", 0.1123, 0.4732, 0.8836], ["N", 0.9415, 0.1375, 0.6672], ["Al", 0.5022, 0.2119, 0.9473], ["Si", 0.5336, 0.8628, 0.7005], ["O", 0.9051, 0.649, 0.7852], ["Si", 0.8317, 0.4775, 0.7849], ["O", 0.2345, 0.1172, 0.9164], ["Si", 0.8922, 0.5284, 0.8808], ["O", 0.5097, 0.7033, 0.7059], ["O", 0.6771, 0.4417, 0.7953], ["N", 0.8172, 0.2331, 0.7104], ["N", 0.5338, 0.8323, 0.665], ["O", 0.114, 0.2323, 0.9426], ["Si", 0.9407, 0.7481, 0.858], ["O", 0.1451, 0.1105, 0.7632], ["O", 0.4296, 0.5787, 0.9245], ["Si", 0.5964, 0.9546, 0.64], ["N", 0.8491, 0.8146, 0.8725], ["Si", 0.3229, 0.1551, 0.6736], ["Si", 0.453, 0.7086, 0.944], ["Si", 0.8403, 0.7151, 0.655], ["Al", 0.4597, 0.5141, 0.8949], ["Si", 0.4168, 0.8546, 0.8171], ["N", 0.1093, 0.5673, 0.9109], ["O", 0.7355, 0.025, 0.9678], ["O", 0.0881, 0.7588, 0.9611], ["Si", 0.9496, 0.7711, 0.7632], ["N", 0.0324, 0.6996, 0.8801], ["O", 0.7193, 0.3272, 0.6152], ["O", 0.7919, 0.1664, 0.8324], ["Si", 0.3593, 0.4101, 0.6413], ["Si", 0.8317, 0.3268, 0.8353], ["O", 0.6789, 0.3142, 0.8406], ["O", 0.1396, 0.5793, 0.662], ["Si", 0.9793, 0.5249, 0.6725]]}, "structure_after_r2scan": {"lattice_angstrom": [[9.567, 5.524, 0.0], [-9.567, 5.524, 0.0], [0.0, 0.0, 48.377]], "sites_fractional": [["Ga", 0.0035, 0.5051, 0.5777], ["Ga", 0.1699, 0.8352, 0.5791], ["Ga", 0.0067, 0.0074, 0.5813], ["Ga", 0.1723, 0.3378, 0.581], ["Ga", 0.33, 0.6648, 0.5796], ["Ga", 0.3418, 0.1683, 0.578], ["Ga", 0.4982, 0.4973, 0.5798], ["Ga", 0.6684, 0.8406, 0.5817], ["Ga", 0.5016, 0.9977, 0.5787], ["Ga", 0.6724, 0.3348, 0.5796], ["Ga", 0.8357, 0.6731, 0.5845], ["Ga", 0.8395, 0.1664, 0.5779], ["N", 0.1686, 0.6703, 0.5653], ["N", 0.3382, 0.999, 0.5647], ["N", 0.1744, 0.1728, 0.5672], ["N", 0.3337, 0.5007, 0.5662], ["N", 0.4988, 0.8303, 0.567], ["N", 0.5084, 0.3363, 0.566], ["N", 0.6672, 0.6704, 0.5696], ["N", 0.8377, 0.9999, 0.5666], ["N", 0.6698, 0.1636, 0.5667], ["N", 0.8354, 0.5084, 0.5671], ["N", 0.0014, 0.8377, 0.5685], ["N", 0.0054, 0.3339, 0.5656], ["Ga", 0.1674, 0.6676, 0.5258], ["Ga", 0.3338, 0.9994, 0.5255], ["Ga", 0.1674, 0.1679, 0.5267], ["Ga", 0.3327, 0.4996, 0.5263], ["Ga", 0.4997, 0.8325, 0.5266], ["Ga", 0.5015, 0.334, 0.5262], ["Ga", 0.6674, 0.6675, 0.5278], ["Ga", 0.8339, 0.9994, 0.5264], ["Ga", 0.6667, 0.1661, 0.5262], ["Ga", 0.8334, 0.5022, 0.5268], ["Ga", 0.9994, 0.8335, 0.5275], ["Ga", 0.0016, 0.3336, 0.5259], ["N", 0.0, 0.5, 0.5131], ["N", 0.1667, 0.8333, 0.5131], ["N", 0.0, 0.0, 0.5131], ["N", 0.1667, 0.3333, 0.5131], ["N", 0.3333, 0.6667, 0.5131], ["N", 0.3333, 0.1667, 0.5131], ["N", 0.5, 0.5, 0.5131], ["N", 0.6667, 0.8333, 0.5131], ["N", 0.5, 0.0, 0.5131], ["N", 0.6667, 0.3333, 0.5131], ["N", 0.8333, 0.6667, 0.5131], ["N", 0.8333, 0.1667, 0.5131], ["Ga", 0.0, 0.5, 0.4726], ["Ga", 0.1667, 0.8333, 0.4726], ["Ga", 0.0, 0.0, 0.4726], ["Ga", 0.1667, 0.3333, 0.4726], ["Ga", 0.3333, 0.6667, 0.4726], ["Ga", 0.3333, 0.1667, 0.4726], ["Ga", 0.5, 0.5, 0.4726], ["Ga", 0.6667, 0.8333, 0.4726], ["Ga", 0.5, 0.0, 0.4726], ["Ga", 0.6667, 0.3333, 0.4726], ["Ga", 0.8333, 0.6667, 0.4726], ["Ga", 0.8333, 0.1667, 0.4726], ["N", 0.1667, 0.6667, 0.4594], ["N", 0.3333, 1.0, 0.4594], ["N", 0.1667, 0.1667, 0.4594], ["N", 0.3333, 0.5, 0.4594], ["N", 0.5, 0.8333, 0.4594], ["N", 0.5, 0.3333, 0.4594], ["N", 0.6667, 0.6667, 0.4594], ["N", 0.8333, 1.0, 0.4594], ["N", 0.6667, 0.1667, 0.4594], ["N", 0.8333, 0.5, 0.4594], ["N", 0.0, 0.8333, 0.4594], ["N", 1.0, 0.3333, 0.4594], ["Ga", 0.1667, 0.6667, 0.4189], ["Ga", 0.3333, 1.0, 0.4189], ["Ga", 0.1667, 0.1667, 0.4189], ["Ga", 0.3333, 0.5, 0.4189], ["Ga", 0.5, 0.8333, 0.4189], ["Ga", 0.5, 0.3333, 0.4189], ["Ga", 0.6667, 0.6667, 0.4189], ["Ga", 0.8333, 1.0, 0.4189], ["Ga", 0.6667, 0.1667, 0.4189], ["Ga", 0.8333, 0.5, 0.4189], ["Ga", 0.0, 0.8333, 0.4189], ["Ga", 1.0, 0.3333, 0.4189], ["N", 0.0, 0.5, 0.4057], ["N", 0.1667, 0.8333, 0.4057], ["N", 0.0, 0.0, 0.4057], ["N", 0.1667, 0.3333, 0.4057], ["N", 0.3333, 0.6667, 0.4057], ["N", 0.3333, 0.1667, 0.4057], ["N", 0.5, 0.5, 0.4057], ["N", 0.6667, 0.8333, 0.4057], ["N", 0.5, 0.0, 0.4057], ["N", 0.6667, 0.3333, 0.4057], ["N", 0.8333, 0.6667, 0.4057], ["N", 0.8333, 0.1667, 0.4057], ["Ga", 0.0, 0.5, 0.3652], ["Ga", 0.1667, 0.8333, 0.3652], ["Ga", 0.0, 0.0, 0.3652], ["Ga", 0.1667, 0.3333, 0.3652], ["Ga", 0.3333, 0.6667, 0.3652], ["Ga", 0.3333, 0.1667, 0.3652], ["Ga", 0.5, 0.5, 0.3652], ["Ga", 0.6667, 0.8333, 0.3652], ["Ga", 0.5, 0.0, 0.3652], ["Ga", 0.6667, 0.3333, 0.3652], ["Ga", 0.8333, 0.6667, 0.3652], ["Ga", 0.8333, 0.1667, 0.3652], ["N", 0.1667, 0.6667, 0.352], ["N", 0.3333, 1.0, 0.352], ["N", 0.1667, 0.1667, 0.352], ["N", 0.3333, 0.5, 0.352], ["N", 0.5, 0.8333, 0.352], ["N", 0.5, 0.3333, 0.352], ["N", 0.6667, 0.6667, 0.352], ["N", 0.8333, 1.0, 0.352], ["N", 0.6667, 0.1667, 0.352], ["N", 0.8333, 0.5, 0.352], ["N", 0.0, 0.8333, 0.352], ["N", 1.0, 0.3333, 0.352], ["H", 0.3333, 1.0, 0.3309], ["H", 0.1667, 0.1667, 0.3309], ["H", 0.3333, 0.5, 0.3309], ["H", 0.5, 0.8333, 0.3309], ["H", 0.6667, 0.6667, 0.3309], ["H", 0.6667, 0.1667, 0.3309], ["H", 0.8333, 0.5, 0.3309], ["H", 0.0, 0.8333, 0.3309], ["H", 1.0, 0.3333, 0.3309], ["Ga", 0.9831, 0.4873, 0.9991], ["Ga", 0.1541, 0.8219, 0.9986], ["Ga", 0.0027, 0.9889, 0.0003], ["Ga", 0.1599, 0.3318, 0.006], ["Ga", 0.3237, 0.6658, 0.9984], ["Ga", 0.3301, 0.169, 0.0008], ["Ga", 0.5033, 0.5231, 0.0004], ["Ga", 0.6641, 0.8355, 0.9956], ["Ga", 0.4914, 0.9965, 0.9982], ["Ga", 0.6647, 0.3347, 0.0005], ["Ga", 0.8306, 0.676, 0.0043], ["Ga", 0.8182, 0.1406, 0.9976], ["N", 0.1546, 0.6568, 0.0131], ["N", 0.3246, 0.9966, 0.012], ["N", 0.1658, 0.1689, 0.014], ["N", 0.328, 0.4999, 0.0132], ["N", 0.4952, 0.8341, 0.0118], ["N", 0.4992, 0.342, 0.0116], ["N", 0.6655, 0.6738, 0.0156], ["N", 0.8388, 0.9918, 0.0137], ["N", 0.6627, 0.1641, 0.0116], ["N", 0.8257, 0.5016, 0.0134], ["N", 0.0049, 0.8316, 0.0164], ["N", 0.9863, 0.3196, 0.0123], ["Ga", 0.1653, 0.6661, 0.053], ["Ga", 0.3317, 0.9981, 0.0529], ["Ga", 0.1661, 0.1655, 0.0544], ["Ga", 0.3342, 0.5017, 0.0542], ["Ga", 0.5004, 0.8338, 0.0524], ["Ga", 0.5005, 0.3355, 0.0531], ["Ga", 0.6665, 0.6685, 0.0547], ["Ga", 0.8339, 0.9981, 0.0533], ["Ga", 0.6661, 0.1655, 0.0529], ["Ga", 0.8328, 0.5006, 0.0538], ["Ga", 0.002, 0.834, 0.0551], ["Ga", 0.9962, 0.3311, 0.0537], ["N", 0.0, 0.5, 0.0669], ["N", 0.1667, 0.8333, 0.0669], ["N", 0.0, 0.0, 0.0669], ["N", 0.1667, 0.3333, 0.0669], ["N", 0.3333, 0.6667, 0.0669], ["N", 0.3333, 0.1667, 0.0669], ["N", 0.5, 0.5, 0.0669], ["N", 0.6667, 0.8333, 0.0669], ["N", 0.5, 0.0, 0.0669], ["N", 0.6667, 0.3333, 0.0669], ["N", 0.8333, 0.6667, 0.0669], ["N", 0.8333, 0.1667, 0.0669], ["Ga", 0.0, 0.5, 0.1074], ["Ga", 0.1667, 0.8333, 0.1074], ["Ga", 0.0, 0.0, 0.1074], ["Ga", 0.1667, 0.3333, 0.1074], ["Ga", 0.3333, 0.6667, 0.1074], ["Ga", 0.3333, 0.1667, 0.1074], ["Ga", 0.5, 0.5, 0.1074], ["Ga", 0.6667, 0.8333, 0.1074], ["Ga", 0.5, 0.0, 0.1074], ["Ga", 0.6667, 0.3333, 0.1074], ["Ga", 0.8333, 0.6667, 0.1074], ["Ga", 0.8333, 0.1667, 0.1074], ["N", 0.1667, 0.6667, 0.1206], ["N", 0.3333, 1.0, 0.1206], ["N", 0.1667, 0.1667, 0.1206], ["N", 0.3333, 0.5, 0.1206], ["N", 0.5, 0.8333, 0.1206], ["N", 0.5, 0.3333, 0.1206], ["N", 0.6667, 0.6667, 0.1206], ["N", 0.8333, 1.0, 0.1206], ["N", 0.6667, 0.1667, 0.1206], ["N", 0.8333, 0.5, 0.1206], ["N", 0.0, 0.8333, 0.1206], ["N", 1.0, 0.3333, 0.1206], ["Ga", 0.1667, 0.6667, 0.1611], ["Ga", 0.3333, 1.0, 0.1611], ["Ga", 0.1667, 0.1667, 0.1611], ["Ga", 0.3333, 0.5, 0.1611], ["Ga", 0.5, 0.8333, 0.1611], ["Ga", 0.5, 0.3333, 0.1611], ["Ga", 0.6667, 0.6667, 0.1611], ["Ga", 0.8333, 1.0, 0.1611], ["Ga", 0.6667, 0.1667, 0.1611], ["Ga", 0.8333, 0.5, 0.1611], ["Ga", 0.0, 0.8333, 0.1611], ["Ga", 1.0, 0.3333, 0.1611], ["N", 0.0, 0.5, 0.1743], ["N", 0.1667, 0.8333, 0.1743], ["N", 0.0, 0.0, 0.1743], ["N", 0.1667, 0.3333, 0.1743], ["N", 0.3333, 0.6667, 0.1743], ["N", 0.3333, 0.1667, 0.1743], ["N", 0.5, 0.5, 0.1743], ["N", 0.6667, 0.8333, 0.1743], ["N", 0.5, 0.0, 0.1743], ["N", 0.6667, 0.3333, 0.1743], ["N", 0.8333, 0.6667, 0.1743], ["N", 0.8333, 0.1667, 0.1743], ["Ga", 0.0, 0.5, 0.2147], ["Ga", 0.1667, 0.8333, 0.2147], ["Ga", 0.0, 0.0, 0.2147], ["Ga", 0.1667, 0.3333, 0.2147], ["Ga", 0.3333, 0.6667, 0.2147], ["Ga", 0.3333, 0.1667, 0.2147], ["Ga", 0.5, 0.5, 0.2147], ["Ga", 0.6667, 0.8333, 0.2147], ["Ga", 0.5, 0.0, 0.2147], ["Ga", 0.6667, 0.3333, 0.2147], ["Ga", 0.8333, 0.6667, 0.2147], ["Ga", 0.8333, 0.1667, 0.2147], ["N", 0.1667, 0.6667, 0.228], ["N", 0.3333, 1.0, 0.228], ["N", 0.1667, 0.1667, 0.228], ["N", 0.3333, 0.5, 0.228], ["N", 0.5, 0.8333, 0.228], ["N", 0.5, 0.3333, 0.228], ["N", 0.6667, 0.6667, 0.228], ["N", 0.8333, 1.0, 0.228], ["N", 0.6667, 0.1667, 0.228], ["N", 0.8333, 0.5, 0.228], ["N", 0.0, 0.8333, 0.228], ["N", 1.0, 0.3333, 0.228], ["H", 0.3333, 1.0, 0.2491], ["H", 0.1667, 0.1667, 0.2491], ["H", 0.3333, 0.5, 0.2491], ["H", 0.5, 0.8333, 0.2491], ["H", 0.6667, 0.6667, 0.2491], ["H", 0.6667, 0.1667, 0.2491], ["H", 0.8333, 0.5, 0.2491], ["H", 0.0, 0.8333, 0.2491], ["H", 1.0, 0.3333, 0.2491], ["Si", 0.1474, 0.8269, 0.809], ["Si", 0.3293, 0.9796, 0.7189], ["Al", 0.7131, 0.9695, 0.9317], ["O", 0.4186, 0.6813, 0.8213], ["Si", 0.7519, 0.0803, 0.7358], ["N", 0.9399, 0.8412, 0.6754], ["N", 0.8804, 0.0989, 0.7552], ["O", 0.8901, 0.8611, 0.7677], ["O", 0.1657, 0.8722, 0.7109], ["O", 0.6587, 0.324, 0.9597], ["N", 0.2898, 0.6433, 0.9604], ["O", 0.4162, 0.9014, 0.7098], ["Si", 0.6435, 0.0128, 0.8502], ["Si", 0.3365, 0.9942, 0.6273], ["Si", 0.9663, 0.0171, 0.7512], ["Al", 0.115, 0.5812, 0.9466], ["Si", 0.3784, 0.5966, 0.8499], ["O", 0.9244, 0.71, 0.731], ["O", 0.6681, 0.6554, 0.665], ["O", 0.543, 0.673, 0.9703], ["Si", 0.179, 0.6807, 0.89], ["N", 0.9889, 0.9818, 0.7174], ["Si", 0.8757, 0.3729, 0.7262], ["N", 0.2342, 0.5885, 0.8672], ["Si", 0.3531, 0.1373, 0.8935], ["O", 0.8244, 0.5807, 0.9396], ["O", 0.1777, 0.1574, 0.8424], ["O", 0.3559, 0.2133, 0.9612], ["Si", 0.5691, 0.2785, 0.8153], ["O", 0.8867, 0.5902, 0.6658], ["O", 0.8548, 0.7746, 0.9715], ["N", 0.4799, 0.938, 0.8409], ["O", 0.1118, 0.0038, 0.969], ["O", 0.6746, 0.0862, 0.6588], ["Si", 0.8126, 0.4285, 0.9422], ["Si", 0.0149, 0.1821, 0.9131], ["O", 0.2987, 0.632, 0.6167], ["O", 0.3655, 0.138, 0.6135], ["N", 0.7318, 0.8444, 0.9108], ["O", 0.1151, 0.3079, 0.8918], ["N", 0.878, 0.3433, 0.6616], ["O", 0.1525, 0.1038, 0.6729], ["O", 0.2825, 0.816, 0.907], ["Si", 0.9394, 0.7386, 0.9488], ["O", 0.3705, 0.131, 0.7046], ["O", 0.0196, 0.064, 0.6175], ["N", 0.0079, 0.4852, 0.6156], ["O", 0.5161, 0.8446, 0.9323], ["O", 0.2277, 0.7442, 0.8143], ["Si", 0.4947, 0.0327, 0.772], ["O", 0.9789, 0.5019, 0.707], ["N", 0.0489, 0.8366, 0.8354], ["O", 0.6767, 0.9504, 0.7131], ["O", 0.6712, 0.1025, 0.88], ["Si", 0.8182, 0.1832, 0.6765], ["Si", 0.3314, 0.2962, 0.8486], ["O", 0.3838, 0.2936, 0.6601], ["N", 0.7863, 0.3784, 0.9079], ["O", 0.334, 0.02, 0.6597], ["O", 0.6735, 0.9111, 0.6166], ["O", 0.696, 0.9019, 0.8564], ["N", 0.5198, 0.6317, 0.8713], ["O", 0.4388, 0.2893, 0.8269], ["O", 0.811, 0.5444, 0.8556], ["N", 0.8537, 0.1617, 0.9193], ["Si", 0.795, 0.2343, 0.8954], ["O", 0.479, 0.9754, 0.6204], ["N", 0.1683, 0.3503, 0.6296], ["O", 0.9828, 0.8391, 0.9228], ["O", 0.46, 0.0205, 0.961], ["Si", 0.5287, 0.6656, 0.6727], ["Si", 0.2237, 0.0174, 0.7737], ["Si", 0.8947, 0.8805, 0.902], ["Si", 0.1868, 0.0153, 0.8398], ["O", 0.3901, 0.5283, 0.6615], ["O", 0.4539, 0.8817, 0.785], ["Si", 0.1589, 0.52, 0.6321], ["O", 0.2025, 0.8558, 0.6162], ["Si", 0.9899, 0.0174, 0.6828], ["N", 0.4718, 0.117, 0.9123], ["N", 0.9472, 0.4428, 0.9615], ["N", 0.3909, 0.3043, 0.8825], ["N", 0.2512, 0.0074, 0.808], ["Si", 0.6784, 0.7794, 0.8766], ["O", 0.2803, 0.0297, 0.8673], ["O", 0.5324, 0.1466, 0.7961], ["O", 0.8941, 0.4069, 0.8106], ["N", 0.9182, 0.3603, 0.8678], ["O", 0.4461, 0.441, 0.6149], ["N", 0.3519, 0.0203, 0.7539], ["O", 0.9963, 0.0463, 0.8971], ["Si", 0.8602, 0.3443, 0.6272], ["O", 0.8848, 0.2065, 0.6173], ["O", 0.836, 0.7033, 0.622], ["Si", 0.0033, 0.8379, 0.7084], ["Si", 0.1948, 0.123, 0.9462], ["N", 0.8337, 0.393, 0.756], ["Si", 0.0084, 0.1817, 0.6345], ["O", 0.3124, 0.4293, 0.8435], ["Al", 0.4224, 0.9392, 0.9254], ["O", 0.6203, 0.08, 0.7509], ["O", 0.1047, 0.8301, 0.7748], ["Si", 0.1013, 0.4402, 0.883], ["N", 0.9329, 0.1221, 0.6671], ["Al", 0.495, 0.1848, 0.9465], ["Si", 0.5238, 0.8478, 0.7002], ["O", 0.8876, 0.6235, 0.7858], ["Si", 0.8198, 0.4523, 0.7857], ["O", 0.2262, 0.0837, 0.9168], ["Si", 0.8814, 0.4953, 0.8805], ["O", 0.4991, 0.6883, 0.7055], ["O", 0.6635, 0.4113, 0.796], ["N", 0.8106, 0.2166, 0.7109], ["N", 0.5277, 0.8192, 0.6647], ["O", 0.1086, 0.2072, 0.942], ["Si", 0.9314, 0.7163, 0.8585], ["O", 0.1317, 0.0836, 0.7639], ["O", 0.4225, 0.5471, 0.9251], ["Si", 0.5918, 0.9438, 0.6402], ["N", 0.8385, 0.7813, 0.8731], ["Si", 0.3125, 0.141, 0.6743], ["Si", 0.4406, 0.6737, 0.9448], ["Si", 0.8313, 0.6981, 0.6555], ["Al", 0.446, 0.4821, 0.8946], ["Si", 0.4047, 0.8214, 0.8164], ["N", 0.0995, 0.5328, 0.9108], ["O", 0.7297, 0.9994, 0.9682], ["O", 0.0793, 0.7354, 0.9614], ["Si", 0.9345, 0.7457, 0.7636], ["N", 0.0223, 0.6666, 0.8806], ["O", 0.7163, 0.3213, 0.6154], ["O", 0.7795, 0.1342, 0.8315], ["Si", 0.3501, 0.3965, 0.6415], ["Si", 0.8194, 0.2944, 0.8349], ["O", 0.6672, 0.2819, 0.841], ["O", 0.134, 0.5684, 0.6627], ["Si", 0.973, 0.5113, 0.6735]]}, "definitions": "The barrier for holes is the channel's valence edge less the insulator's, and that for electrons is the insulator's conduction edge less the channel's. By our own rule, the glass's valence edge passes over one filled level for every 20 anions, which in oxides usually puts it 0.2 to 0.7 eV under the highest, and with nitrogen can put it further. Its conduction edge passes over up to as many empty levels that are spread over fewer than ten atoms.", "run_times": ["r²SCAN and HSE06 on the channel's crystal (4 atoms): 11 s on 16 vCPUs (Intel Xeon).", "melt, quench and vibrations of the glass with PET-MAD, 6 runs (121 atoms): 1,968 to 2,342 s each on 4 vCPUs (AMD EPYC).", "r²SCAN relaxation of the glass in the DFT code, 6 runs (121 atoms): 79 to 375 s each on 16 vCPUs (AMD EPYC, Intel Xeon).", "levels of the glass in the DFT code, once with HSE06 and twice with dielectric-dependent PBE0, 6 runs (121 atoms): 205 to 461 s each on 16 vCPUs (AMD EPYC, Intel Xeon).", "melt and quench of the insulator on the channel with PET-MAD, 10 runs (305 atoms): 994 to 2,190 s each on 16 vCPUs (AMD EPYC, Intel Xeon).", "r²SCAN relaxation of the stack in the DFT code, 10 runs (395 atoms): 376 to 1,124 s each on 16 vCPUs (AMD EPYC, Intel Xeon)."]}